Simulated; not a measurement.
{"formula": "TiMnGe", "space_group": "P-62m", "property": "electric field gradients and quadrupole couplings", "method": {"name": "r²SCAN", "program": "dft", "known_error": "In our tests on 74 crystals, none a known magnet or with a U, 83 quadrupole couplings lay typically 10% from the measured ones, but small ones can be far off, and in four salts with nearly degenerate d orbitals Fe's Mössbauer splittings were mostly 1.6 to 3 times too large."}, "notes": ["The gradients are for atoms at rest. Vzz is the tensor's principal value of largest size. A coupling is the size of eQVzz/h, for the isotope's tabulated quadrupole moment Q (Stone, IAEA, INDC(NDS)-0833, 2021). A site's number counts its element's sites in the structure's order.", "The gradients are those of the magnetic state, whose order, uneven filling of the orbitals or slight distortion can give a site a gradient or an asymmetry that the structure's symmetry forbids. Where it makes a site's atoms differ, the largest is given. An NQR line leaves out the hyperfine field of that order, which would split it.", "The remaining notes are on the crystal's structure and ground state.", "r²SCAN can give a metal moments that are too large, or that the real one lacks, and can choose the wrong order.", "r²SCAN's large moments on Mn made several metals' volumes over 5% too large in our tests."], "caution": "Some of these results are doubtful; see the notes after them.", "structure": {"cell": {"a": 6.623, "c": 3.615}, "sites": [["Ti", "3f", 0.4134, 0, 0], ["Mn", "3g", 0.7464, 0, 0.5], ["Ge", "1a", 0, 0, 0], ["Ge", "2d", "1/3", "2/3", 0.5]], "relaxed_in": "r²SCAN", "starting_structure": "a calculated one from the Materials Project"}, "values": {"sites": {"Ti": {"Vzz_1e21_V_per_m2": -1.37, "asymmetry": 0.97, "isotope": "49Ti", "quadrupole_coupling_size_MHz": 8.21, "highest_NQR_line_MHz": 1.58}, "Mn": {"Vzz_1e21_V_per_m2": 1.21, "asymmetry": 0.34, "Vzz_axis": "along c", "isotope": "55Mn", "quadrupole_coupling_size_MHz": 9.66, "highest_NQR_line_MHz": 2.84}, "Ge1": {"Vzz_1e21_V_per_m2": -2.25, "asymmetry": 0.0, "isotope": "73Ge", "quadrupole_coupling_size_MHz": 10.7, "highest_NQR_line_MHz": 1.78}, "Ge2": {"Vzz_1e21_V_per_m2": 0.09, "asymmetry": 0.01, "isotope": "73Ge", "quadrupole_coupling_size_MHz": 0.425, "highest_NQR_line_MHz": 0.071}}}, "ground_state": {"method": "r²SCAN", "program": "dft", "energy_above_hull_meV_per_atom": 0, "magnetic_order": "ferrimagnetic"}, "notes_on_the_results": {"notes": ["By Löwdin's projections, Mn's d orbitals hold 5.69 electrons, and dxy + dx²−y² − (dxz + dyz)/2 − dz² is +0.01, with z along the axis of Vzz. These counts move charge from anions to cations, so they compare only between sites with like neighbours, and to about 0.03 electron. A positive imbalance makes Vzz more positive, but uneven p orbitals, which aren't counted, often outweigh it.", "At Ti, Ge1 and Ge2, a coarser mesh of k-points may change the gradient by up to a quarter, or by 0.04 × 10²¹ V/m² where it is small.", "Where the asymmetry is near 1, Vzz's sign and axis say little.", "The remaining notes are on the crystal's structure and ground state.", "The crystal's relaxation moved far from the starting structure.", "The crystal's relaxation began in space group Ima2 with 18 atoms in the primitive cell, and ended within 0.03 Å of the higher symmetry of space group P-62m.", "Learned potentials relaxed some other structures of this formula and put them higher, and DFT didn't calculate them, so one may still be lower."]}, "run_times": {"this_property": ["r²SCAN single point with electric field gradients, 2 runs (18 atoms, spin-polarised): 1.7 min (384 k-points) and 3.4 min (720 k-points) on 16 vCPUs (AMD EPYC).", "r²SCAN single point (18 atoms, 384 k-points, spin-polarised): 2.0 min on 16 vCPUs (AMD EPYC).", "Together these used 1.9 vCPU-hours."]}}